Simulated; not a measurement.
{"formula": "Co2Si", "space_group": "Pnma", "property": "the formation energy and the cohesive energy", "method": {"name": "the RPA on formation and cohesion, starting from the crystal as relaxed in r²SCAN", "program": "VASP 6.6.1", "as_run": ["VASP calculated the energy by the RPA, with exact exchange, on r²SCAN's orbitals, for the structure that r²SCAN relaxed, and moved no atom."], "by_quantity": ["formation energy: RPA; from ferromagnetic hcp Co", "cohesive energy: RPA"], "in_general": "Exact exchange plus correlation in the random-phase approximation (RPA), on r²SCAN's orbitals, for the relaxed crystal, its elements and most free atoms, without vibrations. It takes metals and magnets. In our tests it missed 41 measured formation enthalpies by 0.05 eV per atom on average, and r²SCAN by 0.07. Twelve light insulators' cohesive energies were 0.1 to 0.4 eV per atom below the measurements in Goldzak et al. (2022). VASP gives the exchange and correlation energies. In a second check, our DFT code repeats them for the crystal and most elements, but no free atom. Our own scripts combine and extrapolate runs with several cutoffs, k-meshes, boxes and frozen cores.", "caveats": ["In our two tests on magnetic alloys the RPA was no surer than r²SCAN: both came within 0.02 eV per atom of CoPt's measured formation enthalpy, and bound FePt about 0.1 too strongly.", "The error is judged from the changes with the k-mesh and from tests against a second program. The cohesive energy's error also has an allowance for the free atoms, which is largest, and partly a guess, for an open d shell. Both errors leave out the RPA's own error.", "The RPA's orbitals, r²SCAN's and not PBEsol's, were chosen here partly because they matched measured energies and volumes slightly better, in tests that may have included this crystal."]}, "notes": ["VASP calculated the energy by the RPA, with exact exchange, on r²SCAN's orbitals, for the structure that r²SCAN relaxed, and moved no atom.", "In our two tests on magnetic alloys the RPA was no surer than r²SCAN: both came within 0.02 eV per atom of CoPt's measured formation enthalpy, and bound FePt about 0.1 too strongly.", "The energy of Co₂Si is raised by an estimated 0.03 eV per atom, in step with its pure elements' when their magnetism is taken from PBEsol's orbitals, which give truer moments.", "Each code has its own such shift, which cancels in a formation energy as far as the atoms keep their elements' moments.", "The exact exchange has a correction for the frozen outer core of Si, from separate runs with and without those shells in the valence.", "The error is judged from the changes with the k-mesh and from tests against a second program. The cohesive energy's error also has an allowance for the free atoms, which is largest, and partly a guess, for an open d shell. Both errors leave out the RPA's own error. The calculations went as far as 36 k-points for Co₂Si, with reduced cutoffs on the finest mesh."], "values": {"formation_energy_by_the_RPA_in_eV_per_atom": "-0.29 (from ferromagnetic hcp Co)", "cohesive_energy_by_the_RPA_in_eV_per_atom": 4.59}, "structure": {"cell": {"a": 4.853, "b": 3.705, "c": 6.966}, "sites": [["Co", "4c", 0.0353, 0.25, 0.2211], ["Co", "4c", 0.1726, 0.25, 0.5633], ["Si", "4c", 0.201, 0.25, 0.8961]], "relaxed_in": "r²SCAN", "starting_structure": "a measured one from the Crystallography Open Database"}, "notes_on_the_results": {"notes": ["Formation energy by the RPA: −0.29 ± 0.06 eV per atom, from ferromagnetic hcp Co (space group P6_3/mmc) and Si (space group Fd-3m), whose energies were found beforehand. r²SCAN makes the moments of metallic Co too large, so the magnetic part of its energy is the RPA's on PBEsol's orbitals, which in VASP raises the metal's energy by 0.09 eV for each Co atom. Solid Co and Si are as r²SCAN+rVV10 relaxed them.", "r²SCAN itself gives a formation energy of −0.316 eV per atom, from ferromagnetic fcc Co (space group Fm-3m, lower in r²SCAN than its usual form). From the RPA's forms of the elements it would give about −0.33.", "Cohesive energy by the RPA: 4.59 ± 0.41 eV per atom, from free atoms, without zero-point motion. For comparison, it gives 4.2 ± 0.6 for ferromagnetic hcp Co and 4.46 for Si, in eV per atom.", "r²SCAN itself gives a cohesive energy of 5.02 eV per atom.", "Co₂Si was run with spin, in the magnetic order that it was relaxed in, and r²SCAN's orbitals give it up to 1.1 μB on an atom."], "on_the_method": {"uncertainty_of_the_calculation": {"formation energy": "0.06 eV per atom", "cohesive energy": "0.41 eV per atom"}}}, "run_times": {"this_calculation": ["Choice of k-meshes: 1 s on 4 vCPUs (AMD EPYC).", "VASP, r²SCAN ground state, 2 runs (12 atoms, spin-polarised): 47 s (6 k-points) and 79 min (2,592 k-points) on 16 vCPUs (AMD EPYC).", "VASP, RPA@r²SCAN total energy with its ground state (12 atoms, 6 k-points, 460 eV cutoff, all bands, 307 eV response cutoff, spin-polarised): 67 min on 32 vCPUs (AMD EPYC).", "VASP, EXX@r²SCAN energy with its ground state, 2 runs (12 atoms, 16 k-points, spin-polarised): 7.0 to 12 min each on 16 vCPUs (AMD EPYC).", "VASP, RPA@r²SCAN total energy at reduced cutoffs with its ground state (12 atoms, 6 k-points, 380 eV cutoff, bands to 220 eV, 150 eV response cutoff, spin-polarised): 9.5 min on 16 vCPUs (AMD EPYC).", "VASP, RPA@r²SCAN total energy at reduced cutoffs with its ground state, 2 runs (12 atoms, 380 eV cutoff, bands to 220 eV, 150 eV response cutoff, spin-polarised): 29 min (18 k-points) and 96 min (36 k-points) on 32 vCPUs (AMD EPYC).", "Together these used 131 vCPU-hours."]}}